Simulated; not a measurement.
{"formula": "K2PtSe2", "space_group": "Immm", "property": "infrared spectrum", "method": {"name": "r²SCAN+rVV10, from the harmonic vibrations at Γ and the Born charges, with the response to a field in r²SCAN", "program": "dft", "known_error": "In our tests of r²SCAN on 200 measured infrared and Raman lines of 41 crystals, half of the frequencies were within 1.6% and nine in ten within 7%, soft ones worst, but no intensity was compared with a measurement."}, "notes": ["By symmetry, the optical modes are 2Ag + B1g + B2g + 2B3g, seen in Raman spectra alone; and 2B1u + 2B2u + 2B3u, seen in infrared spectra alone.", "Only a few kinds of bond are examined in naming a mode's motion, so it may also stretch others.", "The lines are at their harmonic, transverse frequencies. Stability away from Γ wasn't calculated. Intensities are areas, averaged over directions and for a mole of the formula as it's written. A relative one has the largest as 100, and is null where symmetry forbids the line. Brackets give the direction of the field that is absorbed. Only the main shares of the kinetic energy are given.", "The values leave out spin–orbit coupling.", "The remaining notes are on the crystal's structure and ground state.", "The gap in r²SCAN+rVV10 is typically 20 to 30% too narrow, by our tests."], "caution": "The crystal's structure or ground state is in some doubt; see the notes after the results.", "structure": {"cell": {"a": 3.749, "b": 7.329, "c": 9.604}, "sites": [["K", "4i", 0, 0, 0.3007], ["Pt", "2b", 0, 0.5, 0.5], ["Se", "4g", 0, 0.2229, 0]], "relaxed_in": "r²SCAN+rVV10", "starting_structure": "a calculated one from the Materials Project"}, "values": {"infrared_active_lines": 6, "strongest_line_cm-1": 217, "its_intensity_km_per_mol": 140, "total_intensity_km_per_mol": 423, "highest_polar_longitudinal_frequency_cm-1": 233, "lines": [{"frequency_cm-1": 64, "symmetry": "B3g", "relative_intensity": null, "raman_active": true, "kinetic_energy": "Se 76%, K 24%"}, {"frequency_cm-1": 88, "symmetry": "B2g", "relative_intensity": null, "raman_active": true, "kinetic_energy": "K 100%"}, {"frequency_cm-1": 93, "symmetry": "B3u (∥ a)", "relative_intensity": 40, "raman_active": false, "kinetic_energy": "K 82%"}, {"frequency_cm-1": 96, "symmetry": "B2u (∥ b)", "relative_intensity": 52, "raman_active": false, "kinetic_energy": "K 80%, Pt 17%"}, {"frequency_cm-1": 110, "symmetry": "B1u (∥ c)", "relative_intensity": 18, "raman_active": false, "kinetic_energy": "Pt 53%, K 27%, Se 20%"}, {"frequency_cm-1": 136, "symmetry": "B3g", "relative_intensity": null, "raman_active": true, "kinetic_energy": "K 76%, Se 24%"}, {"frequency_cm-1": 138, "symmetry": "Ag", "relative_intensity": null, "raman_active": true, "kinetic_energy": "K 91%"}, {"frequency_cm-1": 157, "symmetry": "B1u (∥ c)", "relative_intensity": 63, "raman_active": false, "kinetic_energy": "K 55%, Se 43%"}, {"frequency_cm-1": 182, "symmetry": "B1g", "relative_intensity": null, "raman_active": true, "kinetic_energy": "Se 100%", "motion": "stretches Pt–Se"}, {"frequency_cm-1": 215, "symmetry": "B2u (∥ b)", "relative_intensity": 29, "raman_active": false, "kinetic_energy": "Se 60%, Pt 38%", "motion": "stretches Pt–Se"}, {"frequency_cm-1": 217, "symmetry": "B3u (∥ a)", "relative_intensity": 100, "raman_active": false, "kinetic_energy": "Se 58%, Pt 42%", "motion": "stretches Pt–Se"}, {"frequency_cm-1": 219, "symmetry": "Ag", "relative_intensity": null, "raman_active": true, "kinetic_energy": "Se 91%", "motion": "stretches Pt–Se"}]}, "ground_state": {"method": "r²SCAN+rVV10", "program": "dft", "energy_above_hull_meV_per_atom": 0, "magnetic_order": "none"}, "notes_on_the_results": {"notes": ["The Born charges, as means over directions and each element's atoms, are 1.20 for K, 0.43 for Pt and −1.42 for Se. A line's dipole needn't follow from the mean Born charges, since their principal values run from −1.13 to 2.24 for Pt and from −2.17 to −0.79 for Se.", "The remaining notes are on the crystal's structure and ground state.", "Learned potentials relaxed some other structures of this formula and put them higher, and DFT didn't calculate them, so one may still be lower."]}, "run_times": {"this_property": ["r²SCAN+rVV10 finite-difference Γ-point phonons with their ground state (5 atoms, 135 k-points): 30 s on 4 vCPUs (AMD EPYC 9R45).", "r²SCAN DFPT permittivity and Born charges with their ground state (5 atoms, 135 k-points, further k-points of its own for the field's response): 57 s on 4 vCPUs (AMD EPYC).", "Together these used 5.8 vCPU-minutes."]}}